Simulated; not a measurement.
{"formula": "Th2Hg", "space_group": "I4/mcm", "property": "optical response and colour of a metal", "method": {"name": "r²SCAN", "program": "dft", "known_error": "In our tests on 21 metals, its reflectance near 633 nm missed the measured one by 4 percentage points in the median, but by 19 to 28 in copper, TiN and AuAl₂, and in an earlier test by 38 in VN."}, "notes": ["The spectrum is that of independent particles, without local fields or spin–orbit coupling. The free electrons' damping isn't calculated, but taken as 0.1 eV. The transitions between bands are smeared by 0.1 eV, and their lifetimes, which would smooth peaks and dips, are left out.", "A reflectance is a flat surface's at normal incidence, and the colour is that of its mirror reflection in daylight. They and ε are means over polarisations. The film is free-standing and has that mean ε, and the sunlight is AM1.5G. The sphere is far smaller than the wavelength, and a value for a range is a mean over photon energy.", "The lowest plasmon is taken as the first energy at which ε₁ rises through zero with an ε₂ under 2, or under 5 if that zero is sharp. The strongest peak of energy loss can lie far higher."], "structure": {"cell": {"a": 7.778, "c": 5.876}, "sites": [["Th", "8h", 0.1538, 0.6538, 0], ["Hg", "4a", 0, 0, 0.25]], "relaxed_in": "r²SCAN", "starting_structure": "a measured one from the Crystallography Open Database"}, "values": {"unscreened_plasma_energy_of_free_electrons_eV": 4.07, "least_unscreened_plasma_energy_over_polarisations_eV": 3.72, "polarisation_of_plasmon_and_onset": "along c", "lowest_plasmon_eV": 5.79, "interband_onset_eV": null, "reflectance_percent": {"450 nm": 71, "550 nm": 73, "633 nm": 74, "650 nm": 73}, "permittivity_at_633_nm": {"ε1": -20, "ε2": 26}, "interband_ε2": {"0.5 eV": 108, "0.75 eV": 89, "1 eV": 65, "1.25 eV": 47, "1.5 eV": 37, "2 eV": 24, "3 eV": 7.8, "5 eV": 5.4}, "plasmonic_quality_−ε1/ε2_at_633_nm": 0.77, "colour_CIELAB": {"L*": 88, "a*": 0, "b*": 2, "C*": 2}, "sunlight_absorbed_by_an_opaque_piece_percent": 27, "daylight_through_a_10_nm_film_percent": 18, "width_of_hyperbolic_range_eV": 0.0, "absorption_of_a_small_sphere_in_water_um2_per_um3": {"400 to 700 nm": 14, "700 to 1350 nm": 2.9}, "mean_interband_ε2_from_800_to_2500_nm": 67}, "ground_state": {"method": "r²SCAN", "program": "dft", "energy_above_hull_meV_per_atom": 0, "magnetic_order": "none"}, "notes_on_the_results": {"notes": ["The DFT code found the electrons' ground state again for the spectrum, with its own PAW datasets, at the structure that an earlier build had relaxed. The spectrum's ε₁ includes, at each photon energy, the part from the empty bands above those that are summed, and from the atoms' cores where their datasets allow that.", "The free electrons' plasma energy is 4.07 eV (3.7 across c and 4.7 along c). The plasmon is given for light polarised along c, where the crystal conducts best. With the transitions between bands, the lowest plasmon lies at 5.79 eV, where that polarisation's ε₁ rises through zero and ε₂, with the free electrons' part, is 4.6. With such a loss a zero counts only if its width is under a fifth of its energy, and this one's width is 1.15 eV. By axis, the lowest plasmons are: none under 8 eV (a zero at 5.24 eV is too damped) across c and 5.79 eV along c.", "For light polarised along c, the ε₂ of the transitions between bands is already over 1 at 0.3 eV, the lowest energy that is looked at, so no onset is given. A clear window, in which it stays under 1 just above the plasmon, is looked for only where the plasmon lies under 5 eV.", "At 633 nm, depending on the polarisation, it reflects 72% across c and 78% along c, a contrast of 6 points.", "The absorption of a small sphere of it in water has no strong, clear peak between 0.5 and 5 eV, but rises to 86 μm² per μm³ by 5 eV. The sphere's plasmon needs ε₁ near −3.5 and a small ε₂.", "From 5.24 eV to 5.52 eV, ε₁ is negative for one polarisation and positive for another, and that is the widest of several such stretches. But to count as hyperbolic it has to be larger in size than ε₂ in both, and no such range is 0.05 eV wide. Within that stretch it comes nearest at 5.36 eV, where ε is 0.45 + 6.1i across c and −2.5 + 4.7i along c."]}, "run_times": {"this_property": ["r²SCAN single point with independent-particle optics (6 atoms, 320 k-points, 98 empty bands, k·p interpolation between 80 of the k-points): 17 s on 16 vCPUs (Intel Xeon)."]}}